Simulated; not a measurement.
{"formula": "EuRh2Ge2", "space_group": "I4/mmm", "property": "magnetic moments under pressure", "method": {"name": "r²SCAN, from cells of slightly less and more volume with the shape and atoms relaxed, at 0 K", "program": "dft", "known_error": "In our tests of r²SCAN on three strongly magnetic metals, the net moment's fall with pressure was within 12% of the measured one in two of them, but three times too small in YFe₂, and in 29 crystals whose d ln m/d ln V was 1 or more, another meta-GGA found no magnetic order in half, and typically differed by a factor of two in the rest."}, "notes": ["The remaining notes are on the crystal's structure and ground state.", "r²SCAN puts Eu's filled 4f levels too high, which narrows the gap of a compound of divalent Eu or closes it, and its volume can be 5% too small.", "r²SCAN can choose the wrong magnetic order in a metal."], "caution": "The crystal's structure or ground state is in some doubt; see the notes after the results.", "structure": {"cell": {"a": 4.163, "c": 10.589}, "sites": [["Eu", "2a", 0, 0, 0], ["Rh", "4d", 0, 0.5, 0.25], ["Ge", "4e", 0, 0, 0.3715]], "relaxed_in": "r²SCAN", "starting_structure": "a calculated one from the Materials Project"}, "values": {"log_moment_slope_with_log_volume": 0.02, "hydrostatic_bulk_modulus_GPa": 105}, "ground_state": {"method": "r²SCAN", "program": "dft", "energy_above_hull_meV_per_atom": 0, "magnetic_order": "ferromagnetic", "kind_of_order_is_decided_in_this_method": false}, "notes_on_the_results": {"notes": ["With 2% less and more volume (steps of 0.02 in ln V), and the shape and atoms relaxed, in the same magnetic order, the pressure changes by +2.23 and −1.96 GPa, which is a bulk modulus of 105 GPa. Each 1% of volume changes a by 0.25% and c by 0.50%.", "The integral of the spin density's size, which is 1.41 μB per atom, changes by −0.05% when squeezed and by +0.05% when stretched, so d ln m/d ln V is 0.02. The net moment changes by −0.004 and +0.002 μB per formula unit.", "The remaining notes are on the crystal's structure and ground state.", "The magnetic order is undecided, since the lowest states are too close to rank with confidence."]}, "run_times": {"this_property": ["r²SCAN relaxation in a fixed cell, 7 runs (5 atoms, 972 k-points, spin-polarised): from 11 s to 15 s (both of those: 2 steps) on 16 vCPUs (AMD EPYC), summing to 91 s."]}}